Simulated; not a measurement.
{"formula": "NaRaBO3", "space_group": "C2/m", "property": "relaxed structure and formation energy", "method": {"name": "r²SCAN", "program": "dft", "known_error": "On oxides and halides in our tests, it missed measured formation enthalpies by 0.07 eV per atom and volumes by 1% on average."}, "notes": ["A learned potential took the relaxation's first steps, and DFT finished it. No distortion of lower symmetry was looked for, except any that an order of spins or orbitals brings, so the crystal may be unstable against one.", "The values with spin–orbit coupling rest on a further run, with no atom moved. All the others leave it out.", "The hull is built from a list of measured and predicted phases of these elements, in the same method. Most of those were relaxed by a learned potential and then loosely by DFT, which in a few left the potential's cell as it was.", "A label such as Na1 counts that element's sites, in the structure's order.", "The formation energy is relative to bcc Na, bcc Ra, α-rhombohedral B and O₂ molecules.", "Our list of phases has no other structure of this formula, so none was compared.", "Nearly all the compounds of Ra from which the hull is built are copies of like elements' compounds, so a missing competing phase is likelier than usual.", "Radium has no stable isotope, so this crystal is radioactive.", "The gap in r²SCAN is typically 20 to 30% too narrow, by our tests."], "structure": {"cell": {"a": 9.785, "b": 5.669, "c": 6.211, "beta": 97.1}, "sites": [["Na", "2a", 0, 0, 0], ["Na", "2c", 0, 0, 0.5], ["Ra", "4i", 0.3345, 0, 0.2536], ["B", "4i", 0.3313, 0, 0.7487], ["O", "4i", 0.1989, 0, 0.8077], ["O", "8j", 0.1022, 0.2888, 0.282]], "relaxed_in": "r²SCAN", "before_relaxation": {"source": "a guess, made by putting other elements into another crystal's structure, with its cell estimated from like compounds, by learned potentials and a fit to DFT's volumes", "space_group": "C2/m", "cell": {"a": 9.887, "b": 5.796, "c": 6.152, "beta": 96.63}, "sites": [["Na", "2a", 0, 0, 0], ["Na", "2c", 0, 0, 0.5], ["Ra", "4i", 0.335, 0, 0.2515], ["B", "4i", 0.3302, 0, 0.7478], ["O", "4i", 0.1963, 0, 0.7985], ["O", "8j", 0.1027, 0.2917, 0.2789]]}}, "values": {"formation_energy_eV_per_atom": -2.67, "energy_above_hull_meV_per_atom": 0, "cohesive_energy_eV_per_atom": 5.55, "band_gap_eV": 4.25, "gap_is_direct": true, "least_direct_gap_eV": 4.25, "density_g_per_cm3": 5.98, "volume_Å3_per_atom": 14.25, "magnetic_order": "none", "formation_energy_with_spin_orbit_eV_per_atom": -2.67, "band_gap_with_spin_orbit_eV": 4.25, "least_direct_gap_with_spin_orbit_eV": 4.26, "dimensions_of_bonding": 3, "is_polar": false, "nearest_neighbours_Å": {"B–O": 1.39, "Na–O": 2.41, "Ra–O": 2.82}, "neighbours": {"Na1": "6 O (2 at 2.41 and 4 at 2.51 Å) [NaO₆ octahedron, angles 81 to 99°]", "Na2": "6 O (4 at 2.42 and 2 at 2.55 Å) [NaO₆ octahedron, angles 85 to 95°]", "Ra": "9 O at 2.82 to 3.11 Å [2 more O at 3.66 Å]", "B": "3 O at 1.39 Å", "O1": "1 B at 1.39 Å, 2 Na at 2.41 and 2.55 Å and 3 Ra (2 at 2.87 and 1 at 2.92 Å)", "O2": "1 B at 1.39 Å, 2 Na at 2.42 and 2.51 Å and 3 Ra (1 at 2.82, 1 at 2.87 and 1 at 3.11 Å)"}, "shortest_distances_of_other_pairs_Å": {"Ra–B": 3.08, "Na–Na": 3.11, "Na–Ra": 3.45}, "lowest_mixture_of_other_formulas": [{"formula": "NaRa4(BO3)3", "space_group": "Ia-3d", "share_of_atoms": 0.708, "formation_energy_eV_per_atom": -2.848, "structure_is_by_analogy": true}, {"formula": "Na3BO3", "space_group": "P2_1/c", "share_of_atoms": 0.292, "formation_energy_eV_per_atom": -2.142, "structure_is_from": "the Materials Project"}], "energy_above_that_mixture_meV_per_atom": -28}, "notes_on_the_results": {"notes": ["Through its 6 O, Na1 shares faces with 2 Na and 2 Ra, edges with 4 Ra, and corners with 4 Ra and 6 B. Through its 6 O, Na2 shares faces with 2 Na and 4 Ra, edges with 2 Ra, and corners with 2 Ra and 6 B. Through its 9 O, Ra shares faces with 3 Na and 1 Ra, edges with 3 Na, 4 Ra and 4 B, and corners with 3 Na, 6 Ra and 1 B. Through its 3 O, B shares edges with 4 Ra, and corners with 6 Na and 1 Ra.", "The relaxed crystal is itself among the listed phases, one built by analogy with a form of NaBaBO₃.", "No moments survive from a start with parallel spins.", "The band gap is direct, at Γ. The valence bands are as high at a point near k = (0.11, 0.13, 0.07), to within 0.01 eV. Here k is in the reciprocal axes of the conventional cell."]}, "run_times": {"relaxation_and_ground_state": ["The learned potential PET-MAD, first guess at the structure, which DFT may not use (12 atoms): 10 s on 4 vCPUs (Intel Xeon).", "r²SCAN single point, 3 runs (12 atoms): from 11 s (36 k-points) to 38 s (60 k-points, spin-polarised) on 4 vCPUs (Intel Xeon), summing to 74 s.", "r²SCAN relaxation (12 atoms, 60 k-points, 9 steps): 79 s on 4 vCPUs (Intel Xeon).", "r²SCAN single point with band energies (12 atoms, 48 k-points, bands at 107 k-points): 10 s on 16 vCPUs (Intel Xeon).", "r²SCAN single point with band energies (12 atoms, 48 k-points, bands at 20 k-points): 16 s on 4 vCPUs (Intel Xeon).", "r²SCAN+SOC single point with band energies (12 atoms, 36 k-points, bands at 12 k-points): 27 s on 16 vCPUs (Intel Xeon).", "Together these used 22 vCPU-minutes."]}}